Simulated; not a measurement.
{"formula": "Sr4Ca", "space_group": "C2/m", "property": "Bader charges", "method": {"name": "r²SCAN, with Bader's analysis of the density", "program": "our DFT code", "known_error": "In our tests on over 100 crystals, our DFT code's and VASP's mean charges of an element differed by 0.01 e in the median, and by about 0.3 e at most, in perchlorates, where our DFT code's match a calculation with all the electrons."}, "notes": ["A Bader charge is not an oxidation state: in a salt it's usually smaller, and in an alloy it also counts how the atoms share the space.", "Our own script averages the atoms' charges, and gives any maximum of the density on a bond between two like atoms of a non-metal or metalloid to those atoms.", "Electrons between the atoms, as in an electride, count as an atom's unless the density has a maximum there."], "caution": "The crystal's structure or ground state is in some doubt; see the notes after the results.", "structure": {"cell": {"a": 14.08, "b": 4.269, "c": 10.357, "beta": 120.29}, "sites": [["Sr", "4i", 0.2064, 0, 0.804], ["Sr", "4i", 0.4042, 0, 0.6092], ["Ca", "2a", 0, 0, 0]], "relaxed_in": "r²SCAN", "starting_structure": "a calculated one from the Alexandria database"}, "values": {"mean_charges_e": {"Sr": 0.3, "Ca": -1.18}, "mean_basin_volumes_Å3": {"Sr": 48.4, "Ca": 75.2}}, "ground_state": {"method": "r²SCAN", "program": "our DFT code", "energy_above_hull_meV_per_atom": 23, "magnetic_order": "none", "kind_of_order_is_decided_in_this_method": false}, "notes_on_the_results": {"notes": ["The remaining notes are on the crystal's structure and ground state.", "Another structure of this formula, one built by analogy with a form of BaSr₄, in space group R-3m, lies 12 meV per atom below the crystal.", "A rougher run with a net moment of 1 μB held in the primitive cell lay 10.6 meV per atom lower, so a state with moments probably lies lower."]}, "run_times": {"this_property": ["Our DFT code, r²SCAN single point with Bader charges (5 atoms, 375 k-points): 19 s on 4 vCPUs (AMD EPYC)."]}}